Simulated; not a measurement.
{"formula": "SrZrGeO5", "space_group": "C2/c", "property": "Bader charges", "method": {"name": "r²SCAN, with Bader's analysis of the density", "program": "our DFT code", "known_error": "In our tests on over 100 crystals, our DFT code's and VASP's mean charges of an element differed by 0.01 e in the median, and by about 0.3 e at most, in perchlorates, where our DFT code's match a calculation with all the electrons."}, "notes": ["A Bader charge is not an oxidation state: in a salt it's usually smaller, and in an alloy it also counts how the atoms share the space.", "Our own script averages the atoms' charges, and gives any maximum of the density on a bond between two like atoms of a non-metal or metalloid to those atoms.", "The remaining notes are on the crystal's structure and ground state.", "The gap in r²SCAN is typically 20 to 30% too narrow, by our tests."], "values": {"mean_charges_e": {"Sr": 1.66, "Zr": 2.71, "Ge": 2.45, "O": -1.36}, "mean_basin_volumes_Å3": {"Sr": 17.1, "Zr": 10.0, "Ge": 8.0, "O": 15.6}}, "structure": {"cell": {"a": 6.985, "b": 9.364, "c": 7.526, "beta": 113.27}, "sites": [["Sr", "4e", 0, 0.3311, 0.25], ["Zr", "4a", 0, 0, 0], ["Ge", "4e", 0, 0.6822, 0.25], ["O", "4e", 0, 0.0754, 0.25], ["O", "8f", 0.1017, 0.2104, 0.6155], ["O", "8f", 0.184, 0.4344, 0.9128]], "relaxed_in": "r²SCAN", "starting_structure": "a calculated one from the Alexandria database"}, "ground_state": {"method": "r²SCAN", "program": "our DFT code", "energy_above_hull_meV_per_atom": 0, "magnetic_order": "none"}, "run_times": {"this_property": ["Our DFT code, r²SCAN single point with Bader charges (16 atoms, 180 k-points): 12 s on 16 vCPUs (AMD EPYC)."]}}